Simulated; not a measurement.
{"formula": "Mg5MnSb4", "space_group": "P3m1", "property": "phonon spectrum", "method": {"name": "harmonic phonons by finite displacements in r²SCAN+rVV10", "program": "The DFT code for the forces and phonopy 4.13 for the dynamical matrices, with our own scripts for the force constants, their interpolation and the sums", "known_error": "In our tests of r²SCAN on magnetic insulators, mostly with a U, the highest optical frequency at Γ, without any longitudinal shift, was typically 1% from the measured one and at worst 35% (17 crystals), and the entropy, which lacks the spins' part, up to 22% too low (4). Those tests had phonopy's usual interpolation, and not this one, which hasn't been tested against measurement. It's least sure for the softest sound waves, which it can make too stiff or too soft, and so for the displacements, above all in layers, chains or molecules."}, "notes": ["The force constants are from frozen waves at 6 distinct wavevectors, on a superlattice that is at least 9 Å across.", "Its magnetic state has less symmetry than its space group, as has any distortion that comes with it, which can split modes, and where it makes two kinds of one named point, the softer is listed.", "The LO–TO splitting is from Born charges and ε∞ found by perturbation theory with PBEsol+U, on the crystal as relaxed in PBEsol+U, with a U of 3.9 eV on Mn, so the longitudinal modes and the highest frequency are less sure than the rest.", "The optical frequencies at Γ are without the shift of the longitudinal modes.", "On a superlattice under 10 Å across the displacements may be off by 5% or more, since it has few of the long waves on which they rest.", "The sums over the modes are given whether or not the crystal survives to each temperature, and leave out anharmonicity, thermal expansion and the spins' part.", "An instability between the calculated wavevectors could be missed, as could a weak one to a uniform strain.", "The Debye temperature is that of a Debye spectrum with the same mean frequency, and can lie far from the usual one, which rests on the sound waves.", "The values leave out spin–orbit coupling.", "The remaining notes are on the crystal's structure and ground state.", "A non-collinear magnetic order, of which none was calculated, may be lower.", "Without a U, the gap in r²SCAN+rVV10 of a compound with moments on an open d shell can be several times too narrow.", "With spin–orbit coupling a gap in r²SCAN+rVV10 is usually too narrow, so it needn't be nearer the real one than the gap without.", "r²SCAN+rVV10 can choose the wrong magnetic order, or give one to a crystal that really has none."], "caution": "The crystal's structure or ground state is in some doubt; see the notes after the results.", "structure": {"cell": {"a": 4.518, "c": 14.376}, "sites": [["Mg", "1a", 0, 0, 0], ["Mg", "1a", 0, 0, 0.4973], ["Mg", "1b", "1/3", "2/3", 0.1856], ["Mg", "1b", "1/3", "2/3", 0.6814], ["Mg", "1c", "2/3", "1/3", 0.8667], ["Mn", "1c", "2/3", "1/3", 0.3681], ["Sb", "1a", 0, 0, 0.2998], ["Sb", "1a", 0, 0, 0.796], ["Sb", "1c", "2/3", "1/3", 0.0708], ["Sb", "1c", "2/3", "1/3", 0.5664]], "relaxed_in": "r²SCAN+rVV10", "starting_structure": "a calculated one from the Alexandria database"}, "values": {"has_imaginary_modes": false, "highest_frequency_cm-1": 297, "optical_frequencies_at_gamma_cm-1": [38, 38, 54, 55, 77, 77, 84, 102, 123, 126, 129, 138, 140, 145, 164, 169, 171, 206, 234, 236, 236, 245, 246, 253, 256, 256, 258], "highest_longitudinal_frequency_at_gamma_cm-1": 263, "frequencies_at_zone_boundary_cm-1": {"A": [22, 22, 23, 23, 49, 52, 65, 66, 70, 70, 116, 118, 131, 134, 134, 136, 159, 164, 171, 207, 213, 234, 236, 236, 245, 246, 254, 256, 256, 260], "M": [33, 36, 56, 65, 75, 79, 81, 84, 100, 106, 112, 123, 125, 128, 130, 138, 143, 159, 162, 166, 175, 205, 206, 229, 244, 248, 258, 264, 278, 297], "L": [34, 35, 62, 67, 70, 75, 77, 79, 102, 107, 114, 119, 130, 130, 133, 134, 143, 160, 162, 166, 176, 205, 205, 229, 244, 248, 258, 263, 282, 296]}, "dispersion_cm-1": {"(ζ, 0, 0)": {"ζ = 0": [0, 0, 0, 38, 38, 54, 55, 77, 77, 84, 102, 123, 129, 137, 140, 145, 149, 168, 170, 181, 206, 233, 235, 241, 246, 253, 256, 256, 258, 262], "ζ = 1/4*": [33, 40, 45, 56, 62, 73, 79, 79, 93, 108, 112, 116, 127, 130, 137, 145, 151, 160, 166, 171, 183, 209, 224, 233, 245, 251, 257, 260, 271, 280], "ζ = 1/2": [34, 37, 55, 66, 75, 79, 81, 84, 99, 106, 111, 123, 126, 127, 129, 140, 145, 156, 163, 169, 174, 205, 206, 229, 244, 248, 258, 264, 278, 297]}, "(ζ, ζ, 0)": {"ζ = 0": [0, 0, 0, 38, 38, 54, 55, 77, 77, 84, 102, 123, 127, 138, 140, 145, 151, 165, 170, 183, 206, 233, 236, 242, 245, 253, 256, 256, 258, 263], "ζ = 1/3*": [60, 63, 66, 73, 74, 77, 95, 102, 106, 106, 107, 113, 114, 120, 138, 141, 148, 150, 159, 160, 177, 197, 198, 245, 249, 253, 259, 273, 274, 275], "ζ = 1/2": [34, 37, 55, 66, 75, 79, 81, 84, 99, 106, 111, 123, 126, 127, 129, 140, 145, 156, 163, 169, 174, 205, 206, 229, 244, 248, 258, 264, 278, 297]}, "(0, 0, ζ)": {"ζ = 0": [0, 0, 0, 38, 38, 54, 55, 77, 77, 84, 102, 123, 127, 129, 138, 140, 159, 164, 171, 206, 207, 234, 235, 236, 245, 246, 254, 256, 256, 260], "ζ = 1/4*": [12, 12, 26, 33, 33, 59, 60, 72, 74, 75, 109, 122, 128, 131, 137, 139, 159, 164, 171, 206, 210, 234, 235, 236, 245, 246, 254, 256, 256, 260], "ζ = 1/2": [22, 22, 23, 23, 49, 52, 65, 66, 70, 70, 116, 118, 131, 134, 134, 136, 159, 164, 171, 207, 213, 234, 236, 236, 245, 246, 254, 256, 256, 260]}}, "density_of_states": {"bin_width_cm-1": 20, "percent_of_modes": [0, 3, 8, 11, 7, 11, 11, 9, 9, 2, 4, 4, 10, 8, 2]}, "mean_frequency_cm-1": 150, "mean_frequency_by_element_cm-1": {"Mg": 192, "Mn": 139, "Sb": 101}, "debye_temperature_of_the_mean_frequency_K": 289, "widest_gap_cm-1": 0, "zero_point_energy_meV_per_atom": 28.0, "vibrational_free_energy_meV_per_atom": {"50 K": 27, "100 K": 22, "200 K": 0, "298 K": -34, "600 K": -180, "1000 K": -432}, "vibrational_entropy_J_per_K_mol_atoms": {"50 K": 5.2, "100 K": 14.2, "200 K": 28.0, "298 K": 37.2, "600 K": 54.2, "1000 K": 66.8}, "isochoric_heat_capacity_J_per_K_mol_atoms": {"50 K": 9.0, "100 K": 16.9, "200 K": 22.3, "298 K": 23.7, "600 K": 24.6, "1000 K": 24.8}, "isochoric_specific_heat_at_298_K_J_per_g_K": 0.357, "mean_on_site_force_constant_N_per_m": {"Mg": 59, "Mn": 70, "Sb": 95}, "rms_displacement_along_one_axis_at_298_K_Å": {"Mg": 0.133, "Mn": 0.125, "Sb": 0.114}, "rms_displacement_along_one_axis_at_0_K_Å": {"Mg": 0.066, "Mn": 0.053, "Sb": 0.042}, "rms_displacement_by_axis_at_298_K_Å": {"Mg": {"c": 0.131, "perpendicular to c": 0.135}, "Mn": {"c": 0.124, "perpendicular to c": 0.125}, "Sb": {"c": 0.105, "perpendicular to c": 0.117}}}, "ground_state": {"method": "r²SCAN+rVV10", "program": "dft", "energy_above_hull_meV_per_atom": 27, "magnetic_order": "antiferromagnetic"}, "notes_on_the_results": {"notes": ["For the interpolation, each force constant, apart from the dipoles' part, which is summed by Ewald's method, is shared among its pair's periodic images, with weights that fall as the seventh power of their distance, and the shares are then adjusted to meet Born and Huang's conditions of rotational invariance and zero stress. That leaves the modes at the superlattice's own wavevectors as they were calculated.", "The zone's boundary is listed only where a wave doubles the cell. The softest mode there has 73% of its kinetic energy on Sb, 15% on Mg and 11% on Mn, and moves the atoms mostly perpendicular to c.", "The spectrum has no gap wider than 6 cm⁻¹.", "The forces are those of its calculated antiferromagnetic order at 0 K.", "The dispersion's lines are in the reciprocal axes of the conventional cell, and run from Γ up to the wave that doubles the primitive cell. A point with * is interpolated, which is least sure for the lowest branches, and can make a real mode imaginary, or an imaginary one real. At ζ = 0 the longitudinal modes have their shift for that direction. On a superlattice under 10 Å across, a low mode with * can be off by half or more, as one was in our test of HfVGe. The moments make some equivalent directions unlike. Each line is only one of those, and its indices don't say which.", "The remaining notes are on the crystal's structure and ground state.", "In its magnetic order, a distortion shifts atoms by up to 0.02 Å, which is averaged out in the structure that is given."]}, "run_times": {"this_property": ["r²SCAN+rVV10 single point, 163 runs (spin-polarised): from 28 s (20 atoms, 120 k-points) to 4.0 min (40 atoms, 60 k-points) on 16 vCPUs, summing to 5.8 h.", "PBEsol+U single point, 4 runs (20 atoms, spin-polarised): from 28 s (15 k-points, light settings) to 40 s (25 k-points) on 4 vCPUs (Intel Xeon), summing to 2.1 min.", "PBEsol+U single point, 2 runs (20 atoms, spin-polarised): 53 s (120 k-points) and 54 s (80 k-points) on 16 vCPUs (Intel Xeon).", "PBEsol+U search for the lowest filling of the orbitals, 2 runs (20 atoms, 10 k-points, spin-polarised, light settings): 31 to 36 s each on 4 vCPUs (Intel Xeon).", "PBEsol+U relaxation (20 atoms, 49 k-points, spin-polarised, 4 steps): 34 s on 16 vCPUs (Intel Xeon).", "PBEsol+U single point with band energies, 4 runs (20 atoms, 80 k-points, spin-polarised): from 30 s (bands at 42 k-points) to 65 s (bands at 87 k-points) on 16 vCPUs, summing to 2.8 min.", "PBEsol+U DFPT permittivity and Born charges with their ground state (20 atoms, 80 k-points, further k-points of its own for the field's response, spin-polarised): 13 min on 16 vCPUs (Intel Xeon).", "phonopy, phonon spectrum and thermal properties from given force constants (10 atoms): 3 s on 4 vCPUs (AMD EPYC).", "phonopy, phonon spectrum and thermal properties from given force constants (10 atoms): 16 s on 1 vCPU (Intel Xeon).", "phonopy, phonon density of states from given force constants (10 atoms): 5 s on 1 vCPU (Intel Xeon).", "phonopy, phonon dispersion from given force constants (10 atoms): 1 s on 1 vCPU (Intel Xeon).", "Together these used 98 vCPU-hours."]}}